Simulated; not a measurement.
{"formula": "MnRh2Zn6", "space_group": "C2/m", "property": "altermagnetism and spin splitting", "method": {"name": "r²SCAN", "program": "dft", "known_error": "Its classing of a given order agreed with a second analysis for all 137 antiferromagnets in our tests, so it is as sure as the calculated order and structure."}, "notes": ["The remaining notes are on the crystal's structure and ground state.", "r²SCAN can give a metal moments that are too large, or that the real one lacks, and can choose the wrong order."], "structure": {"cell": {"a": 11.658, "b": 3.673, "c": 6.115, "beta": 109.03}, "sites": [["Mn", "2a", 0, 0, 0], ["Rh", "4i", 0.439, 0, 0.6683], ["Zn", "4i", 0.1044, 0, 0.6607], ["Zn", "4i", 0.2226, 0, 0.335], ["Zn", "4i", 0.3363, 0, 0.0043]], "relaxed_in": "r²SCAN", "starting_structure": "a calculated one from the Alexandria database"}, "values": {"is_altermagnet": false, "largest_spin_moment_within_a_sphere_μB": 3.88}, "ground_state": {"method": "r²SCAN", "program": "dft", "energy_above_hull_meV_per_atom": 52, "magnetic_order": "antiferromagnetic"}, "notes_on_the_results": {"notes": ["In the calculated order, spins are parallel out to 3.67 Å, and opposed in 2/3 of the Mn–Mn pairs at 6.11 Å and in none at 7.13 Å. The real crystal's pattern can be another.", "It isn't an altermagnet, since a translation takes one spin's atoms to the other's, which makes the two spins' bands the same at every k-point. None of the orders that were searched is one."]}}